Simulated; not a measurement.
{"material": "Ge/MgS₀.₆₈₇₅Se₀.₃₁₂₅ on Ge(110)", "family": "junctions between semiconductors of different families", "design": {"substrate": "Ge", "face": "110", "first": "Ge", "second": "MgS0.6875Se0.3125"}, "junction": "Ge/MgS₀.₆₈₇₅Se₀.₃₁₂₅ on Ge(110)", "substrate": "Ge", "face": "110", "method": "VASP. Each layer is strained to the substrate's lattice and relaxed in r²SCAN+rVV10. Its band edges are HSE06's, plus the shift that spin–orbit coupling gives the valence edge in r²SCAN. A superlattice of the two, relaxed in r²SCAN, lines them up. An alloy's conduction edge is the centre of its lowest unfolded valley. Its valence edge comes from the centre of its cell's three top levels, split again by the standard three-band formula, with its parents' calculated splitting under this strain and the cell's own strength of spin–orbit coupling.", "check_against_measurements": {"summary": "Against 14 measured junctions between families, the barrier for holes missed by 0.38 eV on average and by up to 0.75. Ten have germanium or its tin alloy as one side, six of them from one laboratory, and all ten steps came out too large in size. Only two join a III–V to a II–VI, and both came out about 0.2 eV too small. The other two, with silicon and copper chloride, came out 0.6 eV too small, and silicon-rich layers were left out of these rules after that was seen. Ten were measured on (001), where the offset depends on the interface's make-up, and all were calculated on (110). Barriers for electrons missed by 0.34 on average, their changes were no better than predicting none, and the gaps weren't scored.", "properties": {"barrier for holes": {"bar": "missed, with values 0.38 eV off on average against a bar of 0.34, though its error in a change is 0.17 where predicting no change has 0.49", "least_change_taken_as_resolved": "0.65 eV"}}, "failed": {"barrier for electrons": "an error in a change of 0.34 eV, against a bar of 0.17 and 0.33 for predicting no change"}}, "limits": "The atoms are at rest and the interfaces abrupt. Each layer is taken as coherent and uniform, whether or not it could be grown so. This method's gaps are mostly too small, by up to about 0.3 eV in cubic III–V compounds, 0.5 in cubic II–VI ones and 0.9 in ZnO, so it can close a narrow gap that is really open. Real interfaces between families mix and dope each other, which is left out. Against the centre of the top levels in cells of 256 atoms, in r²SCAN without spin–orbit coupling, an alloy's valence edge was mostly within 0.04 eV, but up to 0.12 too low in alloys of very unlike anions, whose highest, partly localised level lay up to 0.18 above it. The small cell also mixes the valleys, so the conduction edge can lie 0.3 eV above the cell's lowest level, and is then uncertain by about 0.1.", "definition": "A barrier is the step in energy that a carrier meets in passing from the first layer into the second, as the mean of the superlattice's two interfaces. For electrons it is the second layer's conduction edge less the first's, and for holes the first layer's valence edge less the second's.", "barriers_eV": {"HSE06": {"electrons": 0.439, "holes": 2.799}, "HSE06 with spin–orbit coupling": {"electrons": 0.439, "holes": 2.837}}, "alignment_as_calculated": "of type I, with both carriers in the first layer, though its smaller barrier is near enough to zero for the method's error to change the type", "first_layer": {"material": "Ge", "cell": "four atoms", "unstrained_a_by_Vegards_law_A": 5.65, "mean_strain_in_plane_percent": 0.0, "strain_along_growth_axis_percent": -0.0, "mean_tensile_stress_in_plane_GPa": -0.1, "mean_bond_lengths_A": {"Ge–Ge": 2.447}, "band_gap_eV": {"HSE06": 0.812, "HSE06 with spin–orbit coupling": 0.716}, "HSE06_valleys_above_conduction_edge_eV": {"L": [-0.0, -0.0, 0.0, 0.0], "Γ": [0.09], "Δ": [0.24, 0.24, 0.24], "X": [0.44, 0.44, 0.44]}, "r2SCAN_splitting_of_top_two_valence_bands_eV": 0.0, "structure_before_relaxing": {"cell_A": [[3.995, 0.0, 0.0], [0.0, 5.65, 0.0], [0.0, 0.0, 3.995]], "symbols": ["Ge", "Ge", "Ge", "Ge"], "positions_A": [[0.0, 0.0, 0.999], [0.0, 1.412, 2.996], [1.998, 2.825, 2.996], [1.998, 4.238, 0.999]]}, "structure_after_relaxing": {"cell_A": [[3.995, 0.0, 0.0], [0.0, 5.65, 0.0], [0.0, 0.0, 3.995]], "symbols": ["Ge", "Ge", "Ge", "Ge"], "positions_A": [[0.0, 0.0, 0.999], [0.0, 1.412, 2.996], [1.998, 2.825, 2.996], [1.998, 4.238, 0.999]]}}, "second_layer": {"material": "MgS0.6875Se0.3125", "cell": "one special quasirandom structure of 32 atoms", "unstrained_a_by_Vegards_law_A": 5.737, "mean_strain_in_plane_percent": -1.52, "strain_along_growth_axis_percent": 1.42, "mean_tensile_stress_in_plane_GPa": -1.3, "mean_bond_lengths_A": {"Mg–S": 2.444, "Mg–Se": 2.534}, "band_gap_eV": {"HSE06": 4.05, "HSE06 with spin–orbit coupling": 3.992}, "HSE06_valleys_above_conduction_edge_eV": {"Γ": [0.0], "X": [0.36, 0.36, 0.31], "Δ": [0.56, 0.56, 0.52], "L": [1.75, 1.75, 1.61, 1.61]}, "splitting_of_top_two_valence_bands_from_its_parents_under_this_strain_eV": 0.094, "small_cells_own_highest_level_above_the_valence_edge_eV": 0.042, "structure_before_relaxing": {"cell_A": [[7.99, 0.0, 0.0], [0.0, 11.3, 0.0], [0.0, 0.0, 8.188]], "symbols": ["Mg", "S", "Mg", "S", "Mg", "Se", "Mg", "S", "Mg", "S", "Mg", "S", "Mg", "S", "Mg", "Se", "Mg", "S", "Mg", "S", "Mg", "S", "Mg", "S", "Mg", "S", "Mg", "Se", "Mg", "Se", "Mg", "Se"], "positions_A": [[0.0, 0.0, 1.024], [0.0, 1.412, 3.071], [1.998, 2.825, 3.071], [1.998, 4.238, 1.024], [0.0, 0.0, 5.118], [0.0, 1.412, 7.165], [1.998, 2.825, 7.165], [1.998, 4.238, 5.118], [0.0, 5.65, 1.024], [0.0, 7.062, 3.071], [1.998, 8.475, 3.071], [1.998, 9.888, 1.024], [0.0, 5.65, 5.118], [0.0, 7.062, 7.165], [1.998, 8.475, 7.165], [1.998, 9.888, 5.118], [3.995, 0.0, 1.024], [3.995, 1.412, 3.071], [5.993, 2.825, 3.071], [5.993, 4.238, 1.024], [3.995, 0.0, 5.118], [3.995, 1.412, 7.165], [5.993, 2.825, 7.165], [5.993, 4.238, 5.118], [3.995, 5.65, 1.024], [3.995, 7.062, 3.071], [5.993, 8.475, 3.071], [5.993, 9.888, 1.024], [3.995, 5.65, 5.118], [3.995, 7.062, 7.165], [5.993, 8.475, 7.165], [5.993, 9.888, 5.118]]}, "structure_after_relaxing": {"cell_A": [[7.99, 0.0, 0.0], [0.0, 11.3, 0.0], [0.0, 0.0, 8.228]], "symbols": ["Mg", "S", "Mg", "S", "Mg", "Se", "Mg", "S", "Mg", "S", "Mg", "S", "Mg", "S", "Mg", "Se", "Mg", "S", "Mg", "S", "Mg", "S", "Mg", "S", "Mg", "S", "Mg", "Se", "Mg", "Se", "Mg", "Se"], "positions_A": [[0.06, 0.032, 1.092], [0.006, 1.46, 3.073], [1.997, 2.855, 3.087], [1.99, 4.219, 1.057], [0.002, 0.088, 5.081], [0.017, 1.459, 7.214], [2.056, 2.959, 7.199], [1.998, 4.228, 5.114], [-0.002, 5.624, 1.028], [0.008, 6.973, 3.078], [1.998, 8.397, 3.026], [2.006, 9.872, 1.058], [0.002, 5.63, 5.143], [0.016, 6.984, 7.207], [1.939, 8.499, 7.259], [2.009, 9.862, 5.113], [3.937, 0.084, 1.028], [3.989, 1.457, 3.072], [5.994, 2.853, 3.084], [5.999, 4.211, 1.047], [3.993, 0.141, 5.142], [3.979, 1.463, 7.212], [5.935, 2.911, 7.201], [5.991, 4.22, 5.124], [3.996, 5.575, 1.091], [3.986, 6.985, 3.071], [5.992, 8.36, 3.083], [5.985, 9.879, 1.053], [3.993, 5.619, 5.083], [3.98, 6.99, 7.216], [6.053, 8.44, 7.201], [5.981, 9.873, 5.118]]}}, "superlattice_before_relaxing": {"cell_A": [[7.99, 0.0, 0.0], [0.0, 11.3, 0.0], [0.0, 0.0, 32.437]], "symbols": ["Ge", "Ge", "Ge", "Ge", "Ge", "Ge", "Ge", "Ge", "Ge", "Ge", "Ge", "Ge", "Ge", "Ge", "Ge", "Ge", "Ge", "Ge", "Ge", "Ge", "Ge", "Ge", "Ge", "Ge", "Ge", "Ge", "Ge", "Ge", "Ge", "Ge", "Ge", "Ge", "Ge", "Ge", "Ge", "Ge", "Ge", "Ge", "Ge", "Ge", "Ge", "Ge", "Ge", "Ge", "Ge", "Ge", "Ge", "Ge", "Ge", "Ge", "Ge", "Ge", "Ge", "Ge", "Ge", "Ge", "Ge", "Ge", "Ge", "Ge", "Ge", "Ge", "Ge", "Ge", "Mg", "S", "Mg", "S", "Mg", "Se", "Mg", "S", "Mg", "S", "Mg", "S", "Mg", "S", "Mg", "Se", "Mg", "S", "Mg", "S", "Mg", "S", "Mg", "S", "Mg", "S", "Mg", "Se", "Mg", "Se", "Mg", "Se", "Mg", "S", "Mg", "S", "Mg", "Se", "Mg", "S", "Mg", "S", "Mg", "S", "Mg", "S", "Mg", "Se", "Mg", "S", "Mg", "S", "Mg", "S", "Mg", "S", "Mg", "S", "Mg", "Se", "Mg", "Se", "Mg", "Se"], "positions_A": [[7.99, 0.0, 0.999], [7.99, 1.412, 2.996], [1.998, 2.825, 2.996], [1.998, 4.238, 0.999], [7.99, 0.0, 4.994], [7.99, 1.412, 6.992], [1.998, 2.825, 6.992], [1.998, 4.238, 4.994], [7.99, 0.0, 8.989], [7.99, 1.412, 10.987], [1.998, 2.825, 10.987], [1.998, 4.238, 8.989], [7.99, 0.0, 12.984], [7.99, 1.412, 14.982], [1.998, 2.825, 14.982], [1.998, 4.238, 12.984], [7.99, 5.65, 0.999], [7.99, 7.062, 2.996], [1.998, 8.475, 2.996], [1.998, 9.888, 0.999], [7.99, 5.65, 4.994], [7.99, 7.062, 6.992], [1.998, 8.475, 6.992], [1.998, 9.888, 4.994], [7.99, 5.65, 8.989], [7.99, 7.062, 10.987], [1.998, 8.475, 10.987], [1.998, 9.888, 8.989], [7.99, 5.65, 12.984], [7.99, 7.062, 14.982], [1.998, 8.475, 14.982], [1.998, 9.888, 12.984], [3.995, 0.0, 0.999], [3.995, 1.412, 2.996], [5.993, 2.825, 2.996], [5.993, 4.238, 0.999], [3.995, 0.0, 4.994], [3.995, 1.412, 6.992], [5.993, 2.825, 6.992], [5.993, 4.238, 4.994], [3.995, 0.0, 8.989], [3.995, 1.412, 10.987], [5.993, 2.825, 10.987], [5.993, 4.238, 8.989], [3.995, 0.0, 12.984], [3.995, 1.412, 14.982], [5.993, 2.825, 14.982], [5.993, 4.238, 12.984], [3.995, 5.65, 0.999], [3.995, 7.062, 2.996], [5.993, 8.475, 2.996], [5.993, 9.888, 0.999], [3.995, 5.65, 4.994], [3.995, 7.062, 6.992], [5.993, 8.475, 6.992], [5.993, 9.888, 4.994], [3.995, 5.65, 8.989], [3.995, 7.062, 10.987], [5.993, 8.475, 10.987], [5.993, 9.888, 8.989], [3.995, 5.65, 12.984], [3.995, 7.062, 14.982], [5.993, 8.475, 14.982], [5.993, 9.888, 12.984], [0.06, 0.032, 17.072], [0.006, 1.46, 19.053], [1.997, 2.855, 19.067], [1.99, 4.219, 17.038], [0.002, 0.088, 21.062], [0.017, 1.459, 23.194], [2.056, 2.959, 23.18], [1.998, 4.228, 21.095], [7.989, 5.624, 17.009], [0.008, 6.973, 19.059], [1.998, 8.397, 19.006], [2.006, 9.872, 17.038], [0.002, 5.63, 21.124], [0.016, 6.984, 23.188], [1.939, 8.499, 23.239], [2.009, 9.862, 21.094], [3.937, 0.084, 17.009], [3.989, 1.457, 19.052], [5.994, 2.853, 19.064], [5.999, 4.211, 17.028], [3.993, 0.141, 21.123], [3.979, 1.463, 23.193], [5.935, 2.911, 23.182], [5.991, 4.22, 21.104], [3.996, 5.575, 17.072], [3.986, 6.985, 19.052], [5.992, 8.36, 19.064], [5.985, 9.879, 17.033], [3.993, 5.619, 21.063], [3.98, 6.99, 23.197], [6.053, 8.44, 23.182], [5.981, 9.873, 21.099], [0.06, 0.032, 25.301], [0.006, 1.46, 27.282], [1.997, 2.855, 27.296], [1.99, 4.219, 25.267], [0.002, 0.088, 29.29], [0.017, 1.459, 31.423], [2.056, 2.959, 31.408], [1.998, 4.228, 29.323], [7.989, 5.624, 25.237], [0.008, 6.973, 27.287], [1.998, 8.397, 27.235], [2.006, 9.872, 25.267], [0.002, 5.63, 29.352], [0.016, 6.984, 31.416], [1.939, 8.499, 31.468], [2.009, 9.862, 29.322], [3.937, 0.084, 25.237], [3.989, 1.457, 27.281], [5.994, 2.853, 27.293], [5.999, 4.211, 25.256], [3.993, 0.141, 29.351], [3.979, 1.463, 31.422], [5.935, 2.911, 31.41], [5.991, 4.22, 29.333], [3.996, 5.575, 25.3], [3.986, 6.985, 27.28], [5.992, 8.36, 27.292], [5.985, 9.879, 25.262], [3.993, 5.619, 29.292], [3.98, 6.99, 31.425], [6.053, 8.44, 31.41], [5.981, 9.873, 29.327]]}, "superlattice_after_relaxing": {"cell_A": [[7.99, 0.0, 0.0], [0.0, 11.3, 0.0], [0.0, 0.0, 32.437]], "symbols": ["Ge", "Ge", "Ge", "Ge", "Ge", "Ge", "Ge", "Ge", "Ge", "Ge", "Ge", "Ge", "Ge", "Ge", "Ge", "Ge", "Ge", "Ge", "Ge", "Ge", "Ge", "Ge", "Ge", "Ge", "Ge", "Ge", "Ge", "Ge", "Ge", "Ge", "Ge", "Ge", "Ge", "Ge", "Ge", "Ge", "Ge", "Ge", "Ge", "Ge", "Ge", "Ge", "Ge", "Ge", "Ge", "Ge", "Ge", "Ge", "Ge", "Ge", "Ge", "Ge", "Ge", "Ge", "Ge", "Ge", "Ge", "Ge", "Ge", "Ge", "Ge", "Ge", "Ge", "Ge", "Mg", "S", "Mg", "S", "Mg", "Se", "Mg", "S", "Mg", "S", "Mg", "S", "Mg", "S", "Mg", "Se", "Mg", "S", "Mg", "S", "Mg", "S", "Mg", "S", "Mg", "S", "Mg", "Se", "Mg", "Se", "Mg", "Se", "Mg", "S", "Mg", "S", "Mg", "Se", "Mg", "S", "Mg", "S", "Mg", "S", "Mg", "S", "Mg", "Se", "Mg", "S", "Mg", "S", "Mg", "S", "Mg", "S", "Mg", "S", "Mg", "Se", "Mg", "Se", "Mg", "Se"], "positions_A": [[7.99, 0.089, 1.166], [7.99, 1.688, 3.017], [1.995, 3.094, 3.023], [2.006, 4.347, 0.934], [7.99, 0.252, 5.005], [7.991, 1.675, 6.997], [1.997, 3.088, 7.022], [1.998, 4.493, 5.022], [7.99, 0.259, 8.991], [7.989, 1.663, 10.99], [1.998, 3.07, 11.021], [1.998, 4.495, 9.024], [7.99, 0.275, 12.995], [8.002, 1.525, 15.09], [1.999, 2.925, 14.88], [1.999, 4.513, 13.008], [7.991, 5.733, 1.108], [7.99, 7.348, 2.973], [2.001, 8.76, 3.019], [1.989, 10.005, 0.919], [7.991, 5.907, 4.972], [7.991, 7.32, 6.981], [1.999, 8.733, 7.027], [1.998, 10.142, 5.03], [7.991, 5.909, 8.984], [7.989, 7.317, 10.983], [1.998, 8.728, 11.028], [1.998, 10.147, 9.027], [7.994, 5.921, 12.988], [7.994, 7.163, 15.088], [1.998, 8.566, 14.892], [1.998, 10.165, 13.025], [3.995, 0.097, 1.09], [3.995, 1.685, 2.977], [5.996, 3.094, 3.021], [5.985, 4.347, 0.931], [3.995, 0.253, 4.981], [3.995, 1.676, 6.983], [5.994, 3.088, 7.025], [5.992, 4.493, 5.023], [3.996, 0.26, 8.984], [3.998, 1.662, 10.99], [5.993, 3.077, 11.03], [5.993, 4.496, 9.028], [3.996, 0.275, 13.003], [3.985, 1.522, 15.104], [5.993, 2.906, 14.902], [5.993, 4.51, 13.03], [3.995, 5.726, 1.184], [3.995, 7.35, 3.013], [5.99, 8.761, 3.023], [6.001, 10.007, 0.927], [3.995, 5.906, 4.997], [3.995, 7.32, 6.995], [5.992, 8.731, 7.022], [5.993, 10.142, 5.03], [3.995, 5.908, 8.991], [3.998, 7.318, 10.983], [5.993, 8.733, 11.011], [5.993, 10.148, 9.014], [3.993, 5.922, 12.982], [3.993, 7.165, 15.076], [5.994, 8.54, 14.84], [5.993, 10.163, 13.005], [0.074, -0.109, 17.097], [0.011, 1.254, 19.11], [1.996, 2.639, 19.059], [1.996, 4.044, 17.015], [0.006, -0.155, 21.074], [0.007, 1.211, 23.202], [2.054, 2.688, 23.161], [1.992, 3.985, 21.096], [7.988, 5.469, 17.064], [0.014, 6.74, 19.146], [1.998, 8.144, 18.981], [2.0, 9.675, 17.038], [0.007, 5.392, 21.173], [0.015, 6.75, 23.207], [1.935, 8.249, 23.203], [2.007, 9.62, 21.061], [3.923, -0.101, 17.135], [3.984, 1.252, 19.165], [5.994, 2.616, 19.058], [5.995, 4.038, 17.028], [3.988, -0.112, 21.178], [3.986, 1.221, 23.219], [5.935, 2.674, 23.163], [5.998, 3.986, 21.095], [3.997, 5.461, 17.028], [3.98, 6.742, 19.094], [5.991, 8.089, 19.048], [5.991, 9.704, 17.056], [3.989, 5.356, 21.076], [3.98, 6.752, 23.189], [6.054, 8.191, 23.147], [5.982, 9.632, 21.064], [0.058, -0.212, 25.304], [0.009, 1.228, 27.267], [1.996, 2.621, 27.235], [1.993, 3.986, 25.222], [0.001, -0.163, 29.256], [-0.001, 1.276, 31.385], [2.072, 2.752, 31.332], [1.995, 3.997, 29.239], [7.989, 5.385, 25.236], [0.016, 6.741, 27.271], [1.998, 8.164, 27.15], [2.003, 9.638, 25.207], [0.003, 5.395, 29.329], [0.001, 6.811, 31.381], [1.92, 8.328, 31.381], [2.004, 9.631, 29.208], [3.935, -0.168, 25.241], [3.985, 1.217, 27.269], [5.993, 2.601, 27.219], [5.997, 3.984, 25.218], [3.992, -0.126, 29.321], [3.997, 1.243, 31.385], [5.919, 2.759, 31.321], [5.995, 3.999, 29.219], [3.996, 5.348, 25.295], [3.98, 6.753, 27.269], [5.994, 8.107, 27.233], [5.985, 9.636, 25.22], [3.992, 5.366, 29.266], [3.994, 6.85, 31.38], [6.07, 8.324, 31.405], [5.986, 9.634, 29.242]]}, "run_times": ["r²SCAN+rVV10 relaxation of a strained layer in VASP, 2 runs (4 to 32 atoms): 65 to 4,178 s each on 16 vCPUs (AMD EPYC, Intel Xeon).", "r²SCAN and HSE06 levels of a strained layer in VASP, 2 runs (4 to 32 atoms): 246 to 834 s each on 16 vCPUs (AMD EPYC, Intel Xeon).", "r²SCAN levels of a strained layer, without and with spin–orbit coupling, in VASP, 2 runs (4 to 32 atoms): 62 to 713 s each on 16 vCPUs (AMD EPYC, Intel Xeon).", "r²SCAN relaxation of the superlattice in VASP (128 atoms): 6,248 s on 60 vCPUs (AMD EPYC)."]}